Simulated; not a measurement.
{"formula": "Fe5Ti3O12", "space_group": "P1", "property": "refractive index and optical absorption", "method": {"name": "r²SCAN+U by independent particles, moved to HSE06's gap, without excitons, local fields, phonons or spin–orbit coupling", "program": "dft", "known_error": "We have no test on magnets, and in our tests on 54 other crystals with direct gaps over 1.2 eV, it missed the refractive index measured below the gap by 3% on average."}, "notes": ["In a magnet one shift for all transitions is crude, and those within an ion's own shell, which colour many such crystals, are missing.", "The onsets share the error of HSE06's gap. In our tests on 44 magnetic insulators of 3d metals, HSE06 missed the measured gap, mostly an edge of absorption, by 0.7 eV on average, and was usually too wide.", "Coordinates of k are in the reciprocal axes of the conventional cell.", "The remaining notes are on the crystal's structure and ground state.", "In our tests on oxides, the gap in r²SCAN with a U missed measured ones by 0.5 eV on average, and was about as often too wide as too narrow.", "r²SCAN+U can choose the wrong magnetic order, or give one to a crystal that really has none."], "caution": "Some of these results are doubtful; see the notes after them.", "values": {"refractive_index_at_long_wavelengths": 2.39, "electronic_permittivity": 5.73, "refractive_index_at_589_nm": 2.61, "refractive_index_at_589_nm_by_polarisation": {"at 33° from a": 2.51, "nearly perpendicular to the ab plane": 2.65, "at 39° from b": 2.68}, "birefringence_at_long_wavelengths": 0.137, "birefringence_at_589_nm": 0.162, "abbe_number": null, "onset_of_direct_absorption_at_1_per_μm_eV": 1.69, "onset_above_band_gap_eV": 0.15, "onset_of_direct_absorption_at_10_per_μm_eV": 2.97, "direct_absorption_at_589_nm_per_μm": 0.99, "efficiency_of_an_ideal_solar_cell_0.5_μm_thick_by_direct_absorption_percent": 22.5}, "structure": {"cell": {"a": 5.504, "b": 7.496, "c": 10.205, "alpha": 90.04, "beta": 90, "gamma": 84.15}, "sites": [["Fe", "1a", 0, 0, 0], ["Fe", "1a", -0.0007, 0.5042, 0.9999], ["Fe", "1a", 0.4196, 0.7057, 0.5003], ["Fe", "1a", 0.422, 0.7059, 1.0008], ["Fe", "1a", 0.4962, 0.4953, 0.2447], ["Fe", "1a", 0.4988, 0.4964, 0.752], ["Fe", "1a", 0.4911, -0.0065, 0.7522], ["Fe", "1a", 0.9246, 0.2169, 0.2493], ["Fe", "1a", 0.9884, 0.9988, 0.5046], ["Fe", "1a", 0.9952, 0.4986, 0.4974], ["Ti", "1a", 0.4089, 0.213, 0.5007], ["Ti", "1a", 0.4217, 0.2002, 0.0028], ["Ti", "1a", 0.5077, 0.9983, 0.2539], ["Ti", "1a", 0.9155, 0.7077, 0.7524], ["Ti", "1a", 0.9186, 0.707, 0.2484], ["Ti", "1a", 0.912, 0.2103, 0.7521], ["O", "1a", 0.0538, 0.2637, 0.9138], ["O", "1a", 0.0601, 0.7474, 0.0874], ["O", "1a", 0.0532, 0.7494, 0.5845], ["O", "1a", 0.0649, 0.2535, 0.4353], ["O", "1a", 0.1846, 0.6158, 0.8441], ["O", "1a", 0.1891, 0.6132, 0.3521], ["O", "1a", 0.1991, 0.1123, 0.6631], ["O", "1a", 0.2407, 0.0987, 0.1556], ["O", "1a", 0.3573, 0.4337, 0.0696], ["O", "1a", 0.3661, 0.4472, 0.5709], ["O", "1a", 0.354, 0.963, 0.9227], ["O", "1a", 0.3767, 0.9509, 0.4229], ["O", "1a", 0.5507, 0.2432, 0.3407], ["O", "1a", 0.5663, 0.769, 0.1839], ["O", "1a", 0.556, 0.7615, 0.6686], ["O", "1a", 0.571, 0.2441, 0.8391], ["O", "1a", 0.6809, 0.1204, 0.605], ["O", "1a", 0.6969, 0.1085, 0.0958], ["O", "1a", 0.7069, 0.6015, 0.4048], ["O", "1a", 0.7141, 0.6063, 0.898], ["O", "1a", 0.863, 0.9439, 0.3158], ["O", "1a", 0.8669, 0.4595, 0.1718], ["O", "1a", 0.8603, 0.9451, 0.813], ["O", "1a", 0.8757, 0.4419, 0.6758]], "relaxed_in": "r²SCAN+U (U = 2.5 eV on Fe and 1.4 eV on Ti)", "starting_structure": "a calculated one from the Materials Project"}, "ground_state": {"method": "r²SCAN+U", "program": "dft", "energy_above_hull_meV_per_atom": 20, "magnetic_order": "ferrimagnetic"}, "notes_on_the_results": {"notes": ["Every transition is moved up by 0.48 eV, which makes the least direct gap 1.60 eV, as in HSE06. The band gap in HSE06 is 1.54 eV, and without phonons nothing is absorbed between the two.", "The transition across r²SCAN+U's least direct gap, at the zone-boundary point k = (0.5, 0.5, −0.5), is forbidden or nearly so: its Kane energy 2|p|²/m is under 0.01 eV. No transition at that point up to 3.0 eV higher has a mean Kane energy of 1 eV.", "The polarisations' onsets lie close together: their spread, from where one reaches 1 per μm to where all do, is 0.02 eV.", "Up to 9 eV, the mean ε₂, smoothed by 0.1 eV, has peaks of 0.42 at 1.8 eV, 5.4 at 5.6 eV and 5.4 at 8.0 eV.", "Light of 589 nm lies above the direct gap, so the index there is the real part of a complex one, which we haven't tested and which can change fast with the wavelength. The mean index rises by 0.1758 from 656 to 486 nm, for an Abbe number of 9.2, which doesn't count, since the crystal absorbs at or near those wavelengths.", "Sunlight (AM1.5G) offers 27.5 mA/cm² above the band gap of 1.54 eV, of which a film 500 nm thick on a mirror, with no reflection at its front, absorbs 19.8 by direct transitions. With only the radiative loss of a perfect absorber with that gap, a film's efficiency would be 22.5%."]}, "run_times": {"this_property": ["HSE06 single point with band energies, 2 runs (40 atoms, 18 k-points, bands at 7 k-points, spin-polarised): 4.5 to 6.2 min each on 32 vCPUs (Intel Xeon).", "PBEsol+U single point, 2 runs (40 atoms, 6 k-points, spin-polarised): 45 to 82 s each on 4 vCPUs (Intel Xeon).", "PBEsol+U search for the lowest filling of the orbitals (40 atoms, 6 k-points, spin-polarised, light settings): 14 min on 4 vCPUs (Intel Xeon).", "r²SCAN+U single point with independent-particle optics (40 atoms, 96 k-points, 375 bands, k·p interpolation between the k-points, spin-polarised): 6.0 min on 16 vCPUs (Intel Xeon).", "r²SCAN+U single point with independent-particle optics (40 atoms, 96 k-points, 1 k-point for the optics, 129 empty bands, spin-polarised): 18 min on 16 vCPUs (Intel Xeon).", "Together these used 13 vCPU-hours."]}}